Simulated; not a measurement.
{"property": "adsorption energy", "adsorbate": "SO2", "adsorbate_name": "sulfur dioxide", "adsorbate_formula": "O2S", "surface": "bare anatase TiO₂(101)", "series": ["Adsorption of SO2 on bare oxides, changing the oxide"], "definition": "The energy of the slab with one adsorbate, less those of the relaxed clean slab and the free adsorbate, so that a negative one means binding. It has no zero-point, thermal or spin–orbit term.", "method": "Plane-wave PAW DFT, with a dipole correction and Gaussian smearing of 0.01 eV, extrapolated to none. r²SCAN+rVV10 relaxed the slabs at a cutoff of 570 eV with the Γ point. rev-vdW-DF2, RPBE-D3, HSE06-D3 and ωB97M-V are self-consistent single points on those structures, at 510 eV (570 for ωB97M-V). D3 is the dftd3 library's, with zero damping for RPBE and Becke–Johnson damping for HSE06. The free adsorbate is in a box, at Γ. The DFT code's cutoffs are the middle of a smooth edge, and its single points have its search for lower electronic states. The slab's runs have no spin, and that with the adsorbate was tested for a magnetic state.", "slab": "The slab was cut from the bulk crystal, with 4 corrugated layers, of which the lowest is held. Its back is bare and relaxed. Its cell has 96 O and 48 Ti, and one adsorbate on one side, which is 0.86 per nm².", "search": "The learned potential PET-MAD with D3 proposed poses from 80 starts and 24 further moves. DFT took a few steps in 10 trials, and went on to relax 5. The search was for the whole molecule, and didn't look for its reactions, whose products may lie much lower. Starts were put in contact, so a barrier may lie between the gas and a structure here.", "known_errors": "Against 25 measured energies of small molecules on bare MgO, TiO₂ and ZnO, r²SCAN+rVV10 passed our check. It missed them by 0.12 eV on average (20% of their mean), always binding too strongly, and changes between like cases by 0.08 eV (23%). The other methods' errors in the energies were 9% in rev-vdW-DF2, 17% in RPBE-D3, 24% in HSE06-D3 and 19% in ωB97M-V. None of those adsorbates had S, so this case counts as unchecked. In 76 adsorptions of molecules on silicon and, less often, its oxide and nitride, mostly weak ones, the mean differences from our values corrected to CCSD(T) were 8% (0.05 eV) for r²SCAN+rVV10, 10% for rev-vdW-DF2, 12% for ωB97M-V, 15% for RPBE-D3 and 17% for HSE06-D3. In 70 random cases, two searches that were at least as thorough as this one differed by over 0.05 eV in five (by up to 1.2 eV, or about 50%), and in a sixth only one of them found a minimum with the molecule whole. So a lower structure is missed in a few per cent or more. In 25 cases, 1.3 to 2 times the area moved the energy by 0.02 eV on average (1%), and 0.19 at most. In 27 cases on nine crystalline faces, a slab half as thick again moved it by 0.01 eV on average (1%) and 0.08 at most, but on rutile TiO₂(110) the thickness moved it by up to 0.3 eV (12%).", "adsorption_energy_eV": {"r²SCAN+rVV10": -1.02, "rev-vdW-DF2": -0.75, "RPBE-D3": -0.35, "HSE06-D3": -0.95, "ωB97M-V": -0.91}, "agreement": "The 5 functionals agree on the sign. They span 0.67 eV, or 66% of r²SCAN+rVV10's value.", "log10_of_the_desorption_rate_per_s": {"about": "Only an estimate, which takes the binding energy for the barrier. Its prefactor of 1e16 per second is assumed, and could be off by two or three powers of ten. Each 0.1 eV of error in the energy is about another, and r²SCAN+rVV10 mostly binds too strongly, so the true rate is probably higher, and may lie outside the range. A reaction may come first.", "150 °C": {"r²SCAN+rVV10": 4, "range_over_the_functionals": [4, 12]}, "300 °C": {"r²SCAN+rVV10": 7, "range_over_the_functionals": [7, 13]}}, "in_r²SCAN+rVV10": {"geometry": {"about": "A bond here is a distance within 0.4 Å of the sum of two covalent radii, or 0.3 Å with H.", "binding": "2 of its O are each bonded to 1 Ti of the surface; its S is bonded to 1 O of the surface.", "bonds_to_the_surface": {"adsorbate O (which had bonds to 1 S) to surface Ti (which had bonds to 5 O)": {"ang": [2.09, 2.09], "bond_index_ICOBI": [0.44, 0.44]}, "adsorbate S (which had bonds to 2 O) to surface O (which had bonds to 2 Ti)": {"ang": [1.66], "bond_index_ICOBI": [0.76]}}, "height_of_its_lowest_O_over_the_outermost_O_ang": 0.97, "its_most_changed_bonds_free_and_adsorbed_ang": {"S–O": [[1.437, 1.521], [1.437, 1.52]]}, "angles_free_and_adsorbed_deg": {"at its bonded S": [[119.1], [107.2]]}, "largest_move_in_the_slab_but_for_H_ang": {"O": 0.54}, "shortest_distance_to_its_periodic_images_ang": 8.88}, "parts_of_the_energy_eV": {"straining_the_slab": 3.26, "straining_the_adsorbate": 0.54, "joining_the_two_in_those_shapes": -4.82}, "rVV10's_term_within_the_whole_eV": -0.28, "bader_charges_e": {"net_on_the_adsorbate's_atoms": -0.09, "at_its_closest_bonds_before_and_after": {"adsorbate O (which had bonds to 1 S)": [-1.23, -1.33], "surface Ti (which had bonds to 5 O)": [2.29, 2.35], "adsorbate S (which had bonds to 2 O)": [2.46, 2.56], "surface O (which had bonds to 2 Ti)": [-1.04, -1.26]}}, "dipole_of_the_free_adsorbate_debye": 1.56, "shift_of_the_vacuum_level_on_adsorption_eV": 0.09, "vibrations": {"about": "Harmonic and unscaled. The slab is fixed but for atoms bonded to the adsorbate (unless 6.5 or more times as heavy as their partner), so some modes are partly the slab's. The zero-point change is with all of it fixed. The adsorbed list has only modes with over 12% of their kinetic energy on the adsorbate, so it may lack the S–O stretching against the surface, in which mostly the slab's lighter atom moves. Modes against the surface are rough, and those under 100 cm⁻¹ aren't listed.", "free_per_cm": [1369, 1166, 519], "adsorbed_per_cm": [977, 938, 633, 579, 460, 430, 366, 324, 316, 274, 245, 245, 210, 154, 145], "change_of_zero_point_energy_on_adsorption_eV": 0.08}, "other_relaxed_structures": [{"binding": "1 of its O is bonded to 2 Ti of the surface; its S is bonded to 1 O of the surface; 1 of its O is bonded to 1 Ti of the surface. Within the slab 2 Ti–O bonds opened and 1 Ti–O bond formed.", "closest_bonds": ["adsorbate O (which had bonds to 1 S) to surface Ti (which had bonds to 6 O), 2.06 Å", "adsorbate S (which had bonds to 2 O) to surface O (which had bonds to 2 Ti), 1.52 Å"], "energy_from_the_same_zero_eV": -1.02}, {"binding": "No atom of it is within bonding distance of the surface, and it has no ordinary hydrogen bond.", "energy_from_the_same_zero_eV": -0.34}], "structure": {"about": "In Å, from the slab's nearest atom, with z along the outward normal.", "cell_ang": [[11.325, 0.0, 0.0], [0.0, 10.247, 0.0], [0.0, 0.0, 30.0]], "adsorbate": ["O 1.22 1.96 0.95", "S 0.00 1.11 1.24", "O -1.22 1.96 0.95"], "nearest_atoms_of_the_slab": ["O 0.00 0.00 0.00", "Ti -1.88 3.07 -0.70", "Ti 1.88 3.07 -0.70", "O 0.00 2.76 -1.20", "O -1.91 1.20 -1.62", "O 1.91 1.20 -1.62", "O -1.82 4.74 0.03", "O 1.82 4.74 0.03", "Ti 0.00 0.98 -1.81", "O -3.78 2.60 -0.64", "O 3.78 2.60 -0.64", "O -3.76 -0.36 -0.07", "O 3.76 -0.36 -0.07", "Ti -3.77 0.80 -1.50", "Ti 3.77 0.80 -1.50", "Ti 0.00 -2.02 -0.94"]}}, "orbital_levels_from_the_vacuum_eV": {"about": "A thin slab's edges differ from a thick crystal's, and may be those of either face. An empty level within 1.2 eV of the vacuum is left out.", "r²SCAN+rVV10": {"clean_slab_over_the_whole_zone": {"highest_filled": -7.73, "lowest_empty": -4.96}, "free_adsorbate": {"highest_filled": -8.32, "lowest_empty": -4.34}, "clean_slab_on_the_mesh": {"highest_filled": -7.85, "lowest_empty": -4.96}, "with_the_adsorbate_on_the_mesh": {"highest_filled": -7.53, "lowest_empty": -5.03, "shares_of_those_on_the_adsorbate": [0.59, 0.0]}}, "HSE06": {"clean_slab_over_the_whole_zone": {"highest_filled": -8.46, "lowest_empty": -4.55}, "free_adsorbate": {"highest_filled": -9.21, "lowest_empty": -3.88}, "clean_slab_on_the_mesh": {"highest_filled": -8.58, "lowest_empty": -4.55}, "with_the_adsorbate_on_the_mesh": {"highest_filled": -8.21, "lowest_empty": -4.63, "shares_of_those_on_the_adsorbate": [0.61, 0.0]}}}, "runs_below": "They are those on the slab with its adsorbate, and any that ran out of memory. The references' had like inputs, and are left out with their warnings. The first steps were stopped after six on purpose, which the DFT code can call a failure.", "run_times": ["search for poses with the learned potential PET-MAD-S 1.6.0 and D3 (147 atoms): 1,487 s on 16 vCPUs (AMD EPYC).", "r²SCAN+rVV10 first steps from several poses in the DFT code, 3 runs (147 atoms): 200 to 362 s each on 8 vCPUs (AMD EPYC).", "r²SCAN+rVV10 relaxation, 5 runs (147 atoms): 44 to 245 s each on 8 vCPUs (AMD EPYC, Intel Xeon).", "r²SCAN+rVV10 forces at displaced structures, for vibrations, in the DFT code (147 atoms): 1,204 s on 8 vCPUs (AMD EPYC).", "r²SCAN+rVV10 single point, 3 runs (147 atoms): 207 to 404 s each on 8 vCPUs (AMD EPYC).", "rev-vdW-DF2 and RPBE single points (147 atoms): 34 s on 8 vCPUs (AMD EPYC).", "HSE06 single point (147 atoms): 764 s on 8 vCPUs (AMD EPYC).", "ωB97M-V single point (147 atoms): 3,087 s on 8 vCPUs (Intel Xeon)."]}